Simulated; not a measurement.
{"formula": "Mg5NiO6", "space_group": "C2/m", "property": "magnetic ground state among collinear orders", "method": {"name": "r²SCAN+U (U = 2.4 eV on Ni)", "program": "dft", "known_error": "On oxides and halides with a U in our tests, it told rightly whether a magnet has a net moment or is an antiferromagnet in 158 of 184, missed measured ordered moments by 0.3 μB on average, and gave an order to 10 of 11 that really have none. Its competing phases and elements may have used one too. Put on one zero, their energies agreed within 0.13 meV per atom in nine of ten, but about one magnetic run in fifty ended in another state."}, "notes": ["The moments are spins alone, and a site's is that within a sphere whose radius is about 0.4 of its atom's shortest bond.", "A label such as O1 counts that element's sites, in the structure's order.", "In our tests on oxides of divalent Mn or Ni, the gap in r²SCAN with a U was mostly too narrow, by up to 1.8 eV."], "caution": "Some of these results are doubtful; see the notes after them.", "values": {"magnetic_order": "antiferromagnetic", "kind_of_order_is_decided_in_this_method": true, "net_moment_μB_per_formula_unit": 0.0, "site_moments_μB": {"Ni": [1.69, -1.69], "O1": [0.04, -0.04], "O2": [0.04, -0.04]}, "list_of_orders": [{"order": "the ground state's order (spins opposed in 1/4 of the Ni–Ni pairs at 5.14 Å and all at 5.94 Å)", "energy_meV_per_magnetic_atom": -0.9}, {"order": "spins opposed in half of the Ni–Ni pairs at 5.14 Å and all at 5.94 Å", "energy_meV_per_magnetic_atom": -0.7}, {"order": "spins opposed in 3/4 of the Ni–Ni pairs at 5.14 Å and all at 5.94 Å", "energy_meV_per_magnetic_atom": -0.5}, {"order": "parallel spins", "energy_meV_per_magnetic_atom": 0}]}, "structure": {"cell": {"a": 5.143, "b": 8.908, "c": 5.142, "beta": 109.47}, "sites": [["Mg", "2a", 0, 0, 0], ["Mg", "4g", 0, 0.3349, 0], ["Mg", "4h", 0, 0.1669, 0.5], ["Ni", "2d", 0, 0.5, 0.5], ["O", "4i", 0.2484, 0, 0.7515], ["O", "8j", 0.2485, 0.1676, 0.2486]], "relaxed_in": "r²SCAN+U (U = 2.4 eV on Ni)", "starting_structure": "a calculated one from the Alexandria database"}, "ground_state": {"method": "r²SCAN+U", "program": "dft", "energy_above_hull_meV_per_atom": 4}, "notes_on_the_results": {"notes": ["By their coarse meshes of k-points, the list's energies can be several meV off.", "The lowest orders that were compared lie within 1 meV per magnetic atom of each other, so in this method the crystal would order only below about 10 K, if at all, unless other pairs of spins couple more strongly.", "Spins are opposed in 1/4 of the Ni–Ni pairs at 5.14 Å and in all at 5.94 Å. The spins form alternating (001) layers, 4.8 Å apart.", "This is the lowest state found from seven collinear starts. The list's distances and energies, per Ni, are from rougher runs with fewer k-points, on the structure relaxed from parallel spins. With the full k-points, and relaxed only where that promised a gain, this state lies 0.9 meV per Ni below parallel spins. Relaxing this order promised next to no gain, so its structure is the one to which the parallel start relaxed. The list leaves out further states, from 0.0 up."]}}